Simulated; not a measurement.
{"formula": "La2Pd4InAl3", "space_group": "P-4m2", "property": "optical response and colour of a metal", "method": {"name": "r²SCAN", "program": "dft", "known_error": "In our tests on 21 metals, its reflectance near 633 nm missed the measured one by 4 percentage points in the median, but by 19 to 28 in copper, TiN and AuAl₂, and in an earlier test by 38 in VN."}, "notes": ["The spectrum is that of independent particles, without local fields or spin–orbit coupling. The free electrons' damping isn't calculated, but taken as 0.1 eV. The transitions between bands are smeared by 0.1 eV, and their lifetimes, which would smooth peaks and dips, are left out.", "A reflectance is a flat surface's at normal incidence, and the colour is that of its mirror reflection in daylight. They and ε are means over polarisations. The film is free-standing and has that mean ε, and the sunlight is AM1.5G. The sphere is far smaller than the wavelength, and a value for a range is a mean over photon energy. The dip is the lowest clear local minimum from 390 to 750 nm, and its place is only rough.", "r²SCAN misplaces the f levels of La, so the transitions from or to them are unreliable.", "The lowest plasmon is taken as the first energy at which ε₁ rises through zero with an ε₂ under 2, or under 5 if that zero is sharp. The strongest peak of energy loss can lie far higher. Over 8 eV ε₁ often grazes zero, so the plasmon can be many eV wide, and another zero could have counted. Its energy hasn't been tested against measurement."], "values": {"unscreened_plasma_energy_of_free_electrons_eV": 4.29, "least_unscreened_plasma_energy_over_polarisations_eV": 2.77, "polarisation_of_plasmon_and_onset": "across c", "lowest_plasmon_eV": 11.99, "interband_onset_eV": null, "reflectance_percent": {"450 nm": 45, "550 nm": 61, "633 nm": 67, "650 nm": 69}, "permittivity_at_633_nm": {"ε1": -9.9, "ε2": 11}, "dip_in_reflectance": {"wavelength_nm": 410, "reflectance_percent": 30}, "interband_ε2": {"0.5 eV": 93, "0.75 eV": 58, "1 eV": 37, "1.25 eV": 26, "1.5 eV": 18, "2 eV": 11, "3 eV": 5.4, "5 eV": 6.0}, "plasmonic_quality_−ε1/ε2_at_633_nm": 0.86, "colour_CIELAB": {"L*": 83, "a*": -4, "b*": 16, "C*": 16}, "sunlight_absorbed_by_an_opaque_piece_percent": 34, "daylight_through_a_10_nm_film_percent": 39, "width_of_hyperbolic_range_eV": 0.0, "absorption_of_a_small_sphere_in_water_um2_per_um3": {"400 to 700 nm": 31, "700 to 1350 nm": 4.8}, "mean_interband_ε2_from_800_to_2500_nm": 42}, "structure": {"cell": {"a": 4.486, "c": 10.176}, "sites": [["La", "2g", 0, 0.5, 0.2426], ["Pd", "1a", 0, 0, 0], ["Pd", "1b", 0.5, 0.5, 0], ["Pd", "2g", 0, 0.5, 0.6428], ["In", "1c", 0.5, 0.5, 0.5], ["Al", "1d", 0, 0, 0.5], ["Al", "2g", 0, 0.5, 0.886]], "relaxed_in": "r²SCAN", "starting_structure": "a calculated one from the Alexandria database"}, "ground_state": {"method": "r²SCAN", "program": "dft", "energy_above_hull_meV_per_atom": 43, "magnetic_order": "none"}, "notes_on_the_results": {"notes": ["The free electrons' plasma energy is 4.29 eV (4.9 across c and 2.8 along c). The plasmon is given for light polarised across c, where the crystal conducts best. That polarisation's ε₁ first rises through zero at 2.98 eV, but with an ε₂ of 4.7 that is too damped to count as a plasmon. With such a loss a zero counts only if its width is under a fifth of its energy, and this one's width is 0.89 eV. The lowest zero that is sharp, or has little loss, is the plasmon at 11.99 eV.", "Up to 8 eV, the mean ε₂ of the transitions between bands has a local peak of 8.2 at 3.8 eV. For light polarised across c, the ε₂ of the transitions between bands is already over 1 at 0.3 eV, the lowest energy that is looked at, so no onset is given. A clear window, in which it stays under 1 just above the plasmon, is looked for only where the plasmon lies under 5 eV.", "At 633 nm, depending on the polarisation, it reflects 66% across c and 70% along c, a contrast of 4 points.", "Between 0.5 and 5 eV, a small sphere of it in water absorbs with its most prominent peak at 2.76 eV, where its cross-section for each volume is 55 μm² per μm³ and ε is −2.9 + 4.7i for the polarisation that absorbs most. By 5 eV that cross-section has risen further, to 72. The sphere's plasmon needs ε₁ near −3.5 and a small ε₂.", "From 5.23 eV to 5.76 eV, ε₁ is negative for one polarisation and positive for another, and that is the widest of several such stretches. But to count as hyperbolic it has to be larger in size than ε₂ in both, and no such range is 0.05 eV wide. Within that stretch it comes nearest at 5.44 eV, where ε is 0.69 + 5.7i across c and −1.7 + 7.0i along c."]}, "run_times": {"this_property": ["r²SCAN single point with independent-particle optics (10 atoms, 294 k-points, 147-point k-mesh for the optics, 166 bands, k·p interpolation between the k-points): 89 s on 4 vCPUs (AMD EPYC)."]}}